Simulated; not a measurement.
{"formula": "FeCo3", "space_group": "Fm-3m", "property": "orbital make-up of the electronic states", "method": {"name": "r²SCAN, with Löwdin's projections of the states", "program": "our DFT code", "known_error": "In our tests on 61 crystals, our DFT code and VASP agreed within 0.05 eV on a centre and 1 point on a share nine times in ten, but another choice of orbitals often changes a share by 10 to 60% of itself, and typically moves a centre by 0.1 eV, or by 0.3 for an early metal's d and 0.7 for a metal's p."}, "notes": ["Our DFT code projects the states on free atoms' orbitals, made orthogonal by Löwdin's method, and our own script averages over energy, so counts and shares are approximate.", "A shell's centre is the mean energy of the middle 80% of its filled states, over all its element's atoms, and its marks are the means around their 10% and 90% points. Its count includes its share of the bonds, so a formally empty shell has one too.", "Energies are from the Fermi level, and states are counted down to −12 eV. A shell may have gaps between its marks, so its centre is a mean and needn't be a level. Weight in a distant band can pull a mark far out, and the centre too.", "Densities of states are of both spins, and are converged to about 5%, except beside narrow peaks and in dips. Those at the Fermi level are averaged over about 0.1 eV, so beside a steep edge they take in its tail.", "The rest of the states lies in shells that aren't named, such as most elements' outer s, or in no orbital, as between the atoms. Most metals' empty p shells aren't projected on, so their neighbours' counts and shares take in part of that weight.", "The remaining notes are on the crystal's structure and ground state.", "r²SCAN puts the magnetic metals Cr, Fe and Co too low in energy beside many of their compounds, so one that has been made can seem unstable, most of all where that element is among its competing phases.", "r²SCAN can give a metal moments that are too large, or that the real one lacks, and can choose the wrong order."], "values": {"filled_shells": {"Fe 3d": {"electrons_per_atom": 6.7, "centre_eV": -3.23, "lower_mark_eV": -5.4, "upper_mark_eV": -1.4}, "Co 3d": {"electrons_per_atom": 7.7, "centre_eV": -3.21, "lower_mark_eV": -5.3, "upper_mark_eV": -1.5}}, "states_at_the_fermi_level_per_eV_per_atom": 0.89, "mean_states_per_eV_per_atom_in_ranges_from_the_fermi_level": {"−1.5 to 0 eV": 0.47, "−0.3 to 0 eV": 0.87, "0 to 0.3 eV": 1.01, "0 to 1.5 eV": 1.14}, "shares_at_the_fermi_level_percent": {"Co 3d": 72, "Fe 3d": 17, "the rest": 12}, "states_at_the_fermi_level_per_eV_per_atom_of_its_element": {"Fe 3d": 0.59, "Co 3d": 0.85}}, "structure": {"cell": {"a": 5.634}, "sites": [["Fe", "4a", 0, 0, 0], ["Co", "4b", 0.5, 0.5, 0.5], ["Co", "8c", 0.25, 0.25, 0.25]], "relaxed_in": "r²SCAN", "starting_structure": "an ordered model of a disordered alloy, made by putting other elements into a structure from the Materials Project or the Crystallography Open Database and relaxing it with the learned potential PET-OMat"}, "ground_state": {"method": "r²SCAN", "program": "our DFT code", "energy_above_hull_meV_per_atom": 29, "magnetic_order": "ferromagnetic"}, "notes_on_the_results": {"notes": ["Within 1.5 eV of the Fermi level the density of states, per eV and atom and averaged over about 0.1 eV, is highest (1.99) at +1.35 eV. Within 1.5 eV of the Fermi level it is lowest (0.18) at −0.75 eV."]}, "run_times": {"this_property": ["Our DFT code, r²SCAN single point with density of states (4 atoms, 11×11×11 k-mesh, 20×20×20 k-mesh for the density of states, spin-polarised): 23 s on 4 vCPUs (AMD EPYC)."]}}